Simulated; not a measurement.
{"formula": "BaTa(PO4)2", "space_group": "C2/m", "property": "barrier to an ion's migration", "of": {"ion": "Ba", "charge": 2, "mechanism": "interstitial", "path": "the easiest"}, "method": {"name": "r²SCAN in a supercell, on paths from nudged elastic bands in the learned potential PET-OMat", "program": "The DFT code, with UPET 0.3.1 and ASE 3.30 for the paths", "known_error": "For insulators' own interstitials we have compared only four barriers with measurements, and plain r²SCAN was 0.2 to 0.4 eV too low for F in three fluorites, and 0.06 for Ag in AgBr; the highest of those barriers is about 1.0 eV; none of those tests was on a magnet."}, "notes": ["The barrier is the least energy, above the lowest form of one isolated interstitial, at which the hops that were found join into an endless path. The energy to make the interstitial, its binding to other defects, and zero-point motion are left out.", "The supercell has 48 atoms and repeats every 9.5 Å, with the crystal's lattice held. The interstitial is made by adding Ba²⁺, against a uniform background charge, so no polaron goes with it.", "The potential's own figures and the hops' lengths come from structures that the learned potential PET-OMat relaxed and DFT didn't. The potential was trained on PBE, and has no notion of charge.", "The search follows a limited number of forms and hops, and can miss a lower path.", "Fixed settings of the search for hops, unless a run says otherwise: BFGS relaxes the defect's forms to 0.015 eV/Å or for 150 steps, whichever comes first. Each hop is first relaxed halfway along, in up to 5 of the roomiest ways past the atoms in between. Only hops that may bear on a barrier, and a few more, get a band, by one of those ways. Another way gets one only if its middle lies below that band's top, so a lower way can be missed. A band starts with 5 to 9 images between its ends, and has springs of 1 eV/Å² and the improved tangent. FIRE moves it to 0.3 eV/Å or for 25 steps, and then, with its top image climbing and looser limits for the others, to 0.04 eV/Å or for 80 steps. A band that passes a resting place is split there. A top image that hasn't settled is then moved on its own, by BFGS. A hop is given up if its ends relax to other places, if over 0.12 eV/Å is left on its top image, or if an atom jumps over 2.2 Å between images. In a larger cell BFGS relaxes each form and saddle to 0.01 eV/Å or for 110 steps, with a saddle kept from moving along its unstable mode, or along its band if none is found. It counts as lost there if its fastest atom's distance to one of its 4 nearest neighbours changes by over 0.3 Å. Any band still running 120 minutes into the search is stopped, and so is any relaxation at 180 minutes.", "Fixed settings of the denser bands in PET-OMat: up to 12 hops that still have no saddle, and may decide the easiest path or the barrier that was asked for, get such bands from two starts, and keep the lower. Those have 7 to 35 images between their ends, whatever number the run has set, and springs of 5 eV/Å². FIRE moves them whole for up to 250 steps, and only then do their top images climb, by BFGS. They are given up 220 minutes into the search, and in this potential the search's other two limits on time are 180 minutes longer than usual.", "Fixed settings of DFT's correction of a hop: it takes up to 10 quasi-Newton steps, which start from the potential's force constants and move no atom over 0.2 Å. They end once the next is predicted to change the energy by under 0.02 eV, or 0.06 after the last that is allowed, and that change is added. A saddle whose first forces reach 0.15 eV/Å (rms) is also tested by a step off it, if any step is left.", "The values leave out spin–orbit coupling.", "The remaining notes are on the crystal's structure and ground state.", "The magnetic orders were compared without spin–orbit coupling, which is strong on Ta, and can change which is lowest.", "r²SCAN can choose the wrong magnetic order, or give one to a crystal that really has none."], "caution": "Some of these results are doubtful; see the notes after them.", "structure": {"cell": {"a": 8.424, "b": 5.249, "c": 7.971, "beta": 95.15}, "sites": [["Ba", "2a", 0, 0, 0], ["Ta", "2c", 0, 0, 0.5], ["P", "4i", 0.3655, 0, 0.7171], ["O", "4i", 0.2272, 0, 0.5753], ["O", "4i", 0.311, 0, 0.8924], ["O", "8j", 0.035, 0.2579, 0.3076]], "relaxed_in": "r²SCAN", "starting_structure": "a calculated one from the Alexandria database"}, "values": {"barrier_eV": 1.93, "path_crosses_the_crystal": "in the ab plane", "hops_calculated_in_DFT": [{"between": "two like interstitial sites", "length_Å": 4.96, "direction": "along ⟨110⟩", "saddle_above_the_lowest_form_eV": 1.93}], "neighbours_of_the_moving_ion": {"at_the_limiting_saddle": "5 O at 2.45 to 2.76 Å and 1 P at 3.04 Å", "nearest_other_atom_there": "Ba at 3.32 Å"}, "by_the_learned_potential_alone": {"barrier_without_size_correction_eV": 1.88, "energies_along_the_limiting_hop_without_size_correction_eV": [1.06, 1.06, 1.1, 1.17, 0.58, 0.57, 0.91, 1.32, 0.65, 0.16, 0.55, 0.97, 0.06, 0.02, 0.58, 0.43, 0.39, 0.34, 0.26, 0.35, 0.42, 0.77, 1.79, 1.59, 1.88, 1.8, 1.11, 0.46, 0.33, 0.44, 0.82, 0.39, 0.39, 0.38, 0.94, 1.08, 1.06], "limiting_hop_bows_by_Å": 2.5}}, "ground_state": {"method": "r²SCAN", "program": "dft", "energy_above_hull_meV_per_atom": 72, "magnetic_order": "antiferromagnetic"}, "notes_on_the_results": {"notes": ["As the potential relaxes it in this supercell, without DFT, the interstitial can rest in several forms. The lowest turned up only along one of the paths, and is at (0.32, 0.00, 0.21), with 8 O at 2.50 to 2.90 Å, 3 more O at 2.92 to 3.22 Å, 3 P at 3.14 to 3.38 Å and 3 Ba at 3.51 to 3.76 Å (1 atom of P has moved 1.3 Å). Form A, which is 1.06 eV higher, is at (0.29, 0.00, 0.25), with 10 O at 2.60 to 2.91 Å and 3 P at 3.00 to 3.16 Å.", "The path passes a resting place that DFT didn't calculate, and that the potential, on a structure that it alone relaxed, puts within 0.16 eV of the lowest form. If DFT had it lower than that form, the barrier would be higher by the difference. As the potential relaxes it, the path of the 1.93 eV hop bows 2.5 Å, so there may be other ways between its ends, which weren't followed.", "The barrier isn't corrected for the strain between the defect and its periodic copies, which is often worth 0.1 eV. The potential's correction, from a cell of 288 atoms (16.9 Å), wasn't applied, since not every form and saddle could be followed into that cell.", "In the potential, and before any correction for the cell's size, the limiting hop has a resting place on the way, 1.86 eV below the saddle.", "The supercell's net moment is 0.0 μB with the interstitial at rest, and 0.0 at the saddle. Each was started from one pattern of spins, and other states of the spins or orbitals, which weren't searched, could shift the barrier.", "On the potential's interstitial and saddle, r²SCAN found forces of 0.86 eV/Å (rms). Relaxing them in r²SCAN moved atoms by up to 0.25 Å. That took 5 steps for the interstitial and 3 steps for the saddle.", "Of 11 candidate hops, the potential has a finished band for 9. With no correction for the cell's size, it has the limiting hop's top at 1.88 eV. The lowest hops that this calculation left to the potential are one in which 2 atoms move, but not in step, by 2.99 and 2.99 Å, with its top at 2.04 eV; one of 5.25 Å along b, at 2.41 eV by a path that bows 2.1 Å; one of 5.14 Å in the ac plane, at 2.80 eV. Those with no finished band include one of 5.53 Å in the ac plane, whose roughly relaxed middle lies at 4.71 eV.", "No barrier is given for all three directions, since DFT didn't settle the saddle in 10 steps from the learned potential's structure.", "To the potential this lattice is squeezed, with a mean pressure of 2.2 GPa, which can shift its own values. PET-OMat takes no spins as input, and learned mostly from parallel ones.", "In the supercell the potential has 1.88 eV for the saddle that limits its own easiest path, and on the same structures, with no atom moved, a second potential, MACE-MPA-0, has 1.50 eV.", "The remaining notes are on the crystal's structure and ground state.", "Without a U, the gap in r²SCAN of a compound with moments on an open d shell can be several times too narrow."]}, "run_times": {"this_property": ["The learned potential PET-OMat, relaxations and nudged elastic bands for an interstitial's hops, then single points of the smaller cell in MACE-MPA-0 (49 atoms, at least 9 paths, minima and saddles relaxed again with 289 atoms): 88 min on 16 vCPUs (AMD EPYC).", "The learned potential PET-OMat, finite-difference Hessian to precondition DFT's steps, 2 runs (49 atoms): 22 to 33 s each on 4 vCPUs (Intel Xeon).", "r²SCAN single point, 11 runs (49 atoms, 9 k-points, spin-polarised, charged cell): 14 to 46 s each on 16 vCPUs, summing to 4.1 min.", "Together these used 24 vCPU-hours."]}}